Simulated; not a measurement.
{"formula": "YAgHg2F8", "space_group": "I422", "property": "band gap", "method": {"name": "HSE06, without phonons or spin–orbit coupling, but for the values that name the coupling", "program": "dft", "known_error": "In our tests on 80 compounds of Cu or Ag, HSE06 missed the measured gap by 0.35 eV on average, and was usually too narrow."}, "notes": ["The change that spin–orbit coupling makes to the gap is from HSE06 made self-consistent with it.", "Coordinates of k are in the reciprocal axes of the conventional cell."], "structure": {"cell": {"a": 5.611, "c": 10.94}, "sites": [["Ag", "2a", 0, 0, 0], ["Y", "2b", 0, 0, 0.5], ["Hg", "4d", 0, 0.5, 0.25], ["F", "16k", 0.2115, 0.2537, 0.6224]], "relaxed_in": "r²SCAN", "starting_structure": "a calculated one, made by putting other elements into a structure from the Materials Project or the Crystallography Open Database and relaxing it with the learned potential PET-OMat"}, "values": {"band_gap_eV": 2.52, "gap_type": "direct", "valence_top_at": "Γ", "conduction_bottom_at": "Γ", "least_direct_gap_eV": 2.52, "band_gap_with_spin_orbit_eV": 2.41, "gap_type_with_spin_orbit": "indirect, but nearly direct", "least_direct_gap_with_spin_orbit_eV": 2.42}, "ground_state": {"method": "r²SCAN", "program": "dft", "energy_above_hull_meV_per_atom": 24, "band_gap_eV": 1.01, "band_gap_with_spin_orbit_eV": 0.9, "magnetic_order": "none"}, "notes_on_the_results": {"notes": ["The valence bands are as high at the zone-boundary point k = (0, 0, 1), to within 0.01 eV."]}, "run_times": {"this_property": ["HSE06 single point with band energies, 2 runs (12 atoms): 11 s (3×3×3 k-mesh, bands at 1 k-point) and 29 s (5×5×5 k-mesh, bands at 5 k-points) on 16 vCPUs (Intel Xeon 6975P-C).", "HSE06+SOC single point with band energies (12 atoms, 3×3×3 k-mesh, bands at 1 k-point): 53 s on 16 vCPUs (AMD EPYC).", "Together these used 25 vCPU-minutes."]}}